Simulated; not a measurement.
{"formula": "Cs3BiSe3", "space_group": "P2_13", "property": "band gap", "method": {"name": "HSE06, without phonons or spin–orbit coupling, but for the values that name the coupling", "program": "dft", "known_error": "In our tests on 56 compounds of Tl, Pb or Bi, HSE06 without spin–orbit coupling missed the measured gap by 0.5 eV on average, and was usually too wide."}, "notes": ["HSE06's band edges were sought on its k-mesh, at points where the ground state's bands lie at or near their edges, and where its own levels pointed to a narrower gap. So a place that symmetry doesn't fix is usually taken from those bands, and is only rough.", "The change that spin–orbit coupling makes to the gap is from HSE06 made self-consistent with it.", "HSE06's band edges weren't searched for again with the coupling, so its gap with that may really be narrower.", "In our tests on 16 gaps under 4 eV, HSE06 with the coupling was 0.2 eV narrower than measured on average, and it can be 1 eV narrower in an ionic crystal.", "Coordinates of k are in the reciprocal axes of the conventional cell."], "caution": "The crystal's structure or ground state is in some doubt; see the notes after the results.", "values": {"band_gap_eV": 2.84, "gap_type": "direct", "valence_top_at": "near k = (0.37, 0, 0)", "conduction_bottom_at": "near k = (0.37, 0, 0)", "least_direct_gap_eV": 2.84, "band_gap_with_spin_orbit_eV": 2.54, "least_direct_gap_with_spin_orbit_eV": 2.54}, "structure": {"cell": {"a": 10.538}, "sites": [["Cs", "4a", 0.0674, 0.0674, 0.0674], ["Cs", "4a", 0.3126, 0.3126, 0.3126], ["Cs", "4a", 0.8239, 0.8239, 0.8239], ["Bi", "4a", 0.5322, 0.5322, 0.5322], ["Se", "12b", 0.0028, 0.2077, 0.3915]], "relaxed_in": "r²SCAN+rVV10", "starting_structure": "a calculated one from the Materials Project"}, "ground_state": {"method": "r²SCAN+rVV10", "program": "dft", "energy_above_hull_meV_per_atom": 0, "band_gap_eV": 2.32, "band_gap_with_spin_orbit_eV": 2.07, "magnetic_order": "none"}, "notes_on_the_results": {"notes": ["The conduction bands are as low at a point near k = (0.17, 0.17, 0.17), to within 0.01 eV.", "The remaining notes are on the crystal's structure and ground state.", "The ground state's band edges weren't searched for again with spin–orbit coupling, so its gap with that may be too wide."]}, "run_times": {"this_property": ["HSE06 single point with band energies, 2 runs (28 atoms, 4 k-points): 40 s (bands at 3 k-points) and 60 s (bands at 5 k-points) on 32 vCPUs (AMD EPYC).", "HSE06+SOC single point with band energies (28 atoms, 4 k-points, bands at 3 k-points): 5.2 min on 32 vCPUs (AMD EPYC).", "Together these used 3.7 vCPU-hours."]}}